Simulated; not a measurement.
{"formula": "ScTi2N3", "space_group": "Immm", "property": "dilute substitutional solute", "of": {"solute": "Te"}, "method": {"name": "r²SCAN supercell, relaxed in a fixed cell and corrected for its strain", "program": "dft", "known_error": "In pure non-magnetic metals, plain r²SCAN missed 22 measured heats of solution by 0.13 eV on average and up to 0.5, 32 changes of volume by 0.6 Å³ and up to 3.8, with transition metals' the worst, and 18 bindings with a vacancy by 0.07 eV and up to 0.2, and all three heats at saturation were 0.3 to 0.7 eV too high; no compound was checked."}, "notes": ["One atom of Te took the place of one of Ti or N or Sc in a supercell of 96 atoms that repeats every 10.6 Å, and the atoms were relaxed in the fixed cell. Each of four unlike sites was calculated.", "An element's sites are numbered in the order in which the structure lists them."], "structure": {"cell": {"a": 3.044, "b": 4.321, "c": 9.139}, "sites": [["Sc", "2a", 0, 0, 0], ["Ti", "4i", 0, 0, 0.3344], ["N", "2d", 0.5, 0, 0.5], ["N", "4j", 0.5, 0, 0.1728]], "relaxed_in": "r²SCAN", "starting_structure": "a calculated one from the Alexandria database"}, "values": {"replaces": "Ti", "heat_of_solution_from_its_element_eV": 6.34, "chemical_potential_of_the_replaced_atom_for_that_heat_from_its_element_eV": -2.86, "heat_of_solution_at_saturation_eV": 6.51, "change_of_volume_Å3_per_solute_atom": 10.0}, "ground_state": {"method": "r²SCAN", "program": "dft", "energy_above_hull_meV_per_atom": 18, "magnetic_order": "none"}, "notes_on_the_results": {"notes": ["Its heat of solution on Ti is 6.34 eV, counted from trigonal Te (space group P3_121). That is for the growth of the host that favours the solute most, with a chemical potential, counted from the element at 0 K, of −2.86 eV for Ti, in equilibrium with N₂ gas at 1000 K and 1 bar and solid TiN from the Materials Project. The heat would be 6.65 eV on N2, 6.66 eV on Sc and 7.20 eV on N1, in the growth that favours each. So those differences needn't be site preferences. The Te prefers the site of Ti to that of Sc by 0.32 eV where the host is grown poorest in Ti or Sc, and the site of N2 to that of Ti by 1.58 eV where it is poorest in N. At saturation the heat on Ti is 6.51 eV, with chemical potentials, counted from the elements at 0 K, of −0.17 eV for Te and −2.86 eV for Ti, in equilibrium with N₂ gas at 1000 K and 1 bar, solid TiN from the Materials Project, solid ScTiN₂ from Alexandria and solid Sc₂Te₃ from the Materials Project. That heat depends on how stable solid ScTiN₂ really is, for which only a predicted structure was used. The higher the heat at saturation, the less dissolves.", "With the Te on Ti, relaxing moves the nearest atoms: 6 N by 0.05 Å outwards on average. The Te ends 0.05 Å off the site, and as nearest neighbours has 6 N at 2.12 to 2.25 Å. By the cell's stress and the host's bulk modulus, each atom of Te would swell the crystal by 10.0 Å³, or 99% of a mean atom's volume. For the fixed cell's strain, 0.06 eV has been taken off its energy there. For a large misfit, larger cells changed the heats by up to 0.2 eV in our three tests, and may change them by more. This state has no moments, and no run started with one on the solute.", "On N2 the Te would change the volume by +24.0 Å³, and has 4 Ti at 2.43 to 2.48 Å and 2 Sc at 2.49 Å. On Sc it would change the volume by +6.4 Å³, and has 6 N at 2.15 to 2.18 Å. On N1 it would change the volume by +24.7 Å³, and has 2 Sc at 2.45 Å and 4 Ti at 2.45 Å.", "No site between the atoms was calculated. Each cell was relaxed again after the Te had been pushed 0.3 Å off its place, so that no symmetry could hold it. That gained no more than 0.02 eV. A lower form may still have been missed. Zero-point motion and the entropy of vibrations are left out."]}, "run_times": {"this_property": ["Choice of a supercell: 3 s on 16 vCPUs (AMD EPYC).", "r²SCAN single point (6 atoms, 3,072 k-points): 61 s on 4 vCPUs (Intel Xeon 6975P-C).", "r²SCAN single point, 10 runs: from 16 s (6 atoms, 3,072 k-points) to 4.2 min (96 atoms, 192 k-points) on 16 vCPUs, summing to 17 min.", "r²SCAN relaxation in a fixed cell, 12 runs (96 atoms, 3×3×3 k-mesh): from 19 s (5 steps) to 3.5 min (6 steps) on 16 vCPUs, summing to 19 min.", "Together these used 9.5 vCPU-hours.", "Its runs, timed or not, include those on the perfect crystal, but not any shared ones behind its elements' energies and its competing phases."]}}